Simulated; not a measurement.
{"fragment": "CH2C(O)CHCCHC", "formula": "C6H4O", "face": "Ru(0001)", "about": "Part of a network of reactions for the thermal atomic layer deposition of Ru on itself. The slab was cut from the crystal at rev-vdW-DF2's lattice (a = 2.711, c = 4.276 Å), and is 6.4 Å thick, with its lowest 50% of atoms held. In rev-vdW-DF2's tests of this slab with Cl, CO and an adatom, a finer k-mesh than the energies' moved an energy of adsorption by up to 0.01 eV (0.5%), a wider cell (where the site was the same) by 0.01 eV (0.6%), and more held layers by 0.07 eV (3.3%), where the percentages are of those energies' mean size.", "method": "Plane-wave PAW DFT. rev-vdW-DF2 made the structures and vibrations, from starts that learned potentials proposed, and r²SCAN+rVV10, optB88-vdW and RPBE are single points on those structures. optB88-vdW is close kin to rev-vdW-DF2, so their agreement shows little, and RPBE has no dispersion, so it binds large fragments too weakly. A star marks what is adsorbed. Each fragment is alone in its cell on a clean face, where a film that grows is crowded and rough. Energies are electronic, with no zero-point energy unless they say so. The slab is Ru64, with its lowest 32 atoms held, in a cell of 1.02 nm² by 22.5 Å, with a dipole correction. Its k-mesh is 2×2 shifted for structures and 3×3 shifted for energies, which are extrapolated from a Gaussian smearing of 0.2 eV. Each energy had a search for lower electronic states. rev-vdW-DF2's also tested for a magnet, and the other methods have spin only where it found one. Free molecules and solids were relaxed in rev-vdW-DF2 too, in cells and meshes of their own, and each method has one cutoff for them and the slab. Atoms count as bonded within 1.22 times the sum of their covalent radii plus 0.1 Å, and hollows of different stacking aren't told apart. Wavenumbers are with the slab held still, so by the reduced mass the stretch of a bond to one of its atoms is too low, by up to about half where that atom is much the lighter.", "search": "The learned potential PET-MAD relaxed 112 starts, which were made by docking it at random sites. It then tried 96 changes to the lowest. Another learned potential relaxed 144 more starts. DFT relaxed 5 of the proposed structures.", "known_errors": ["Against 9 binding energies of H, O and small molecules on Ru, Rh and Ir, derived from measurements, the mean absolute error was 0.33 eV (29% of the mean size) in rev-vdW-DF2, 0.49 (43%) in r²SCAN+rVV10, 0.33 (29%) in optB88-vdW and 0.29 (25%) in RPBE. In rev-vdW-DF2, all of them were too strong. RPBE's error is mostly that of NH₃ and two alkanes, which it binds too weakly or not at all. In rev-vdW-DF2, 7 differences between them of over 0.2 eV (0.61 on average) were 25% off, and 100% had the right sign. So rev-vdW-DF2 missed our pass mark (0.2 eV and 25%, with differences under 50% off and 85% right in sign). Trends between faces are barely tested. No measured case had a halogen, a precursor or a large ligand, or was on Mo or a compound.", "A random 75 early fragments were searched again, about three times as hard and from another seed. In rev-vdW-DF2 that found a state over 0.1 eV lower (3% of a mean formation energy) in 6 of them, by at most 0.8 eV. The larger ones among them had had about 50 to 65 starts on PET-MAD, where later ones have 112."], "first_starts_that_became_something_else_on_PET-MAD": {"[CH2][C]([O])[CH]1[C]2[CH][C]21*": 1, "cyclo[C(O)CH(CCHC)CH2]*": 1, "cyclo[C(CH2)CHCCHCO]*": 1, "CH2CCHCCHC* + O*": 1, "others": 3}, "formation_energy_eV": {"reaction": "6 CH4(g) + H2O(g) → CH2C(O)CHCCHC* + 11 H2(g)", "rev-vdW-DF2": 5.16, "r²SCAN+rVV10": 5.75, "optB88-vdW": 5.29, "RPBE": 7.77, "range": "2.61 eV, 44% of their mean size (0.59 eV without RPBE)", "signs": "agree"}, "in_rev-vdW-DF2": {"bonded": "C to 3 Ru (×2); C to 1 Ru (×4); O to 1 Ru", "bonds_to_the_slab_Å": {"C1–Ru(s)": [2.0, 2.04, 2.07], "C2–Ru(s)": [2.18], "C4–Ru(s)": [2.1, 2.32, 2.51], "C5–Ru(s)": [2.18], "C7–Ru(s)": [2.52], "C8–Ru(s)": [2.21], "O11–Ru(s)": [2.03]}, "own_bonds_Å": {"C1–C2": 1.45, "C2–C4": 1.46, "C4–C5": 1.46, "C5–C7": 1.46, "C7–C8": 1.46, "C7–O11": 1.32}, "bader_charge_e": -1.39, "bader_charges_e": {"C1": -0.51, "C2": -0.09, "C4": -0.25, "C5": -0.13, "C7": 0.62, "C8": -0.16, "O11": -1.04}, "work_function_eV": {"clean": 5.3, "with_it": 4.9}, "d_band_centre_of_the_bonded_atoms_when_clean_eV": -1.46, "largest_move_of_a_slab_atom_Å": 0.14, "wavenumbers_cm-1": "127 156 212 312 337 374 395 408 451 458 485 526 551 615 641 676 787 824 878 923 983 1045 1104 1123 1168 1249 1285 1332 1401 2980 2994 3000 3062", "poses_and_their_eV_above_it_on_the_structures_mesh": [["C to 3 Ru (×2); C to 1 Ru (×4); O to 1 Ru", 0.0], ["C to 3 Ru (×2); C to 1 Ru (×4); O to 1 Ru", 0.1], ["C to 3 Ru (×2); C to 1 Ru (×3); O to 1 Ru", 0.2], ["C to 3 Ru; C to 1 Ru (×4); C to 2 Ru; O to 2 Ru", 0.37], ["C to 3 Ru; C to 1 Ru (×3); C to 2 Ru (×2); O to 1 Ru", 0.42]], "structure_Å": "C1 0.00 0.00 1.27; C2 1.15 -0.34 2.08; H3 1.08 -1.07 2.89; C4 2.46 0.18 1.68; C5 3.67 -0.51 2.13; H6 3.55 -1.43 2.73; C7 5.01 0.06 2.10; C8 6.20 -0.79 2.23; H9 7.04 -0.29 2.72; H10 6.01 -1.80 2.63; O11 5.20 1.36 2.02; Ru(s) 1.32 -0.93 -0.02; Ru(s) -0.06 1.59 0.06; Ru(s) -1.44 -0.89 0.12; Ru(s) 3.99 -0.89 0.01; Ru(s) 2.62 1.50 0.06; Ru(s) 6.72 -0.90 0.09; Ru(s) 5.35 1.51 0.00"}, "run_times": ["a search for a fragment's poses with the learned potential PET-MAD (75 atoms): 507 s on 16 vCPUs (AMD EPYC).", "relaxations with a learned potential, and not DFT (75 atoms): 21 s on one shared H100.", "rev-vdW-DF2 relaxation of a slab, 6 runs (64 to 75 atoms): 29 to 144 s each on 16 vCPUs (AMD EPYC, Intel Xeon).", "rev-vdW-DF2 single point on a slab, with a search for lower electronic states, 3 runs (64 to 75 atoms): 16 to 369 s each on 16 vCPUs (AMD EPYC).", "r²SCAN+rVV10 single point on a slab, with a search for lower electronic states, 2 runs (64 to 75 atoms): 130 to 449 s each on 16 vCPUs (AMD EPYC, Intel Xeon).", "optB88-vdW single point on a slab, with a search for lower electronic states, 2 runs (64 to 75 atoms): 32 to 49 s each on 16 vCPUs (AMD EPYC).", "RPBE single point on a slab, with a search for lower electronic states, 2 runs (64 to 75 atoms): 24 to 31 s each on 16 vCPUs (AMD EPYC).", "rev-vdW-DF2 force constants of an adsorbate by finite differences in the DFT code, 2 runs (75 atoms): 301 to 454 s each on 16 vCPUs (AMD EPYC)."]}